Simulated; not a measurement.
{"formula": "Ca5Pb9MnSi9O33", "space_group": "P-6", "property": "lattice thermal conductivity", "of": {"temperature_K": 600}, "method": {"name": "the phonons' Boltzmann equation with three-phonon, four-phonon and isotope scattering but none by spins, and wave-like tunnelling between branches, on forces from r²SCAN+U", "program": "The DFT code, phono3py 4.13 and FourPhonon 1.3, with our own scripts for the force constants", "known_error": "In our tests near 300 K, some in PBEsol, crystals that were too anharmonic for this method or had imaginary modes came out at 0.3 to 4 times the measured value."}, "notes": ["The crystal is taken as perfectly ordered, and any mixing of its elements on one kind of site, as in a solid solution, would usually lower the conductivity, and greatly if their masses differ widely.", "The forces are those of the ferromagnetic state that was calculated, at 0 K. Heat that the spins carry is left out, and so is their scattering of phonons. That scattering would lower the lattice's part, above all where the spins are disordered. In our test at 300 K, MnF₂, MnO and MnTe, and NiO and Fe₂O₃ with a U, came out at 0.7 to 1.4 times their measured conductivities, but Cr₂O₃ at 3.4 times.", "An element's sites are numbered in the order in which the structure lists them.", "Wavevectors q are in the reciprocal axes of the conventional cell.", "The vibrations are calculated without spin–orbit coupling, which can shift them with such heavy atoms.", "The remaining notes are on the crystal's structure and ground state.", "In our tests on oxides of divalent Mn or Ni, the gap in r²SCAN with a U was mostly too narrow, by up to 1.8 eV.", "With spin–orbit coupling a gap in r²SCAN+U is usually too narrow, so it needn't be nearer the real one than the gap without.", "r²SCAN+U can choose the wrong magnetic order, or give one to a crystal that really has none."], "caution": "Some of these results are doubtful; see the notes after them.", "structure": {"cell": {"a": 9.834, "c": 10.154}, "sites": [["Ca", "1a", 0, 0, 0], ["Ca", "2g", 0, 0, 0.3387], ["Ca", "2h", "1/3", "2/3", 0.3217], ["Pb", "3k", 0.4159, 0.07, 0.5], ["Pb", "6l", 0.3984, 0.3324, 0.1768], ["Mn", "1c", "1/3", "2/3", 0], ["Si", "3k", 0.0771, 0.7191, 0.5], ["Si", "6l", 0.0505, 0.3115, 0.1487], ["O", "3j", 0.2921, 0.0352, 0], ["O", "3k", 0.0092, 0.8361, 0.5], ["O", "3k", 0.1914, 0.4609, 0.5], ["O", "6l", 0.02, 0.5974, 0.3746], ["O", "6l", 0.0699, 0.87, 0.1687], ["O", "6l", 0.1805, 0.4932, 0.151], ["O", "6l", 0.3511, 0.0912, 0.2545]], "relaxed_in": "r²SCAN+U (U = 1.7 eV on Mn)", "starting_structure": "a calculated one from the Materials Project"}, "values": {"conductivity_W_per_m_K": null}, "ground_state": {"method": "r²SCAN+U", "program": "dft", "energy_above_hull_meV_per_atom": 0, "magnetic_order": "ferromagnetic", "kind_of_order_is_decided_in_this_method": false}, "notes_on_the_results": {"notes": ["The conductivity isn't settled, since at 600 K the calculated widths of its phonons are on average 17.7% of their frequencies, counting none as over 100%, and we trust this perturbation theory only up to 8%. Without four-phonon scattering, whose calculated rates are unsure once they are so high, the mean width would be 9.4%. The fitted force constants give no imaginary phonon.", "The solution itself came to 0.71 W/(m K), as a mean over directions. That and the figures below may be far off, and count as no values. In our tests, crystals that were too anharmonic mostly came out at 0.4 to 0.9 times their measured conductivities, but CuI at 4 times. The force constants were fitted to the forces in 48 randomly displaced supercells, with Born charges found by perturbation theory with PBEsol+U, on the crystal as relaxed in that, with a U of 3.9 eV on Mn.", "By direction, the solution came to 0.69 W/(m K) in the plane of a and b, and 0.75 along c.", "The heat capacity is 2.51 MJ/(m³ K). In displacements as large as classical thermal motion's, the cubic forces are 21% of the harmonic ones. The strongest bonds set that figure, which says little of a loosely held atom. Over all the modes, most of which carry little heat, the phonons' widths are on average 17.7% of their frequencies, and would be 9.4% without four-phonon scattering. Four-phonon collisions make 35% of the scattering of those that carry the heat.", "Half of the heat is carried by phonons below 50 cm⁻¹, and nine tenths below 486, in a spectrum that reaches 1073 and whose widest gap runs from 676 to 809. Half is carried by free paths of over 0.34 nm, in modes that hold 1.7% of the heat capacity. Half is carried by phonons that are faster than 1.1 km/s, and half by those that live longer than 0.42 ps. These medians follow whichever modes still carry the heat, so more scattering can raise them.", "By frequency, in steps of 100 cm⁻¹ from zero, the shares of the heat are 63, 8, 7, 6, 7, 3 and 0%, with 5% above 700. By branch, counted from the lowest at each wavevector, the first 6 carry 26, 7, 11, 1, 1 and 1%, and the other 165 together 53%.", "These are the 8 modes with the largest shares of the heat on this mesh of 125 wavevectors, each with its number of equivalent wavevectors, its frequency, speed and lifetime, and their joint share: branch 1 at q = (1/5, 0, 0), ×6, 17 cm⁻¹, 1.9 km/s, 6.1 ps, 14.6%; branch 3 at q = (0, 0, 1/5), ×2, 32 cm⁻¹, 4.2 km/s, 2.2 ps, 7.7%; branch 1 at q = (1/5, 0, 1/5), ×12, 21 cm⁻¹, 1.6 km/s, 1.8 ps, 5.4%; branch 1 at q = (0, 0, 1/5), ×2, 14 cm⁻¹, 2.0 km/s, 5.7 ps, 4.7%; branch 2 at q = (0, 0, 1/5), ×2, 14 cm⁻¹, 2.0 km/s, 5.7 ps, 4.7%; branch 3 at q = (1/5, 0, 0), ×6, 26 cm⁻¹, 2.5 km/s, 0.60 ps, 2.5%; branch 2 at q = (1/5, 0, 1/5), ×12, 25 cm⁻¹, 1.8 km/s, 0.35 ps, 1.3%; branch 1 at q = (1/5, 0, 2/5), ×12, 27 cm⁻¹, 0.72 km/s, 1.8 ps, 0.8%. The modes nearest Γ also stand for the longer waves that the mesh misses, so their shares, and those of the lowest frequencies, depend on the mesh. The four-phonon rates are sampled at random, so the lifetime and share of a mode that is scattered mostly that way can be far off.", "It would be 11% higher without four-phonon scattering, the same with one isotope of each element, and the same by relaxation times. Tunnelling between modes gives 91% of it, or 0.64 W/(m K), which is left out of the shares of the heat above. In grains of 100 nm, whose walls scatter every phonon, it is 0.70 W/(m K), or 99% as much. That includes 0.64 W/(m K) of tunnelling, which was calculated again with the walls' scattering added to the modes' widths. Of the heat in those grains, tunnelling aside, half is carried below 57 cm⁻¹ and nine tenths below 490, and the lowest three branches carry 42%. With tunnelling, the conductivity within such a grain is 0.68 W/(m K) along a, 0.68 along b and 0.74 along c. Tunnelling isn't calculated again for the mean values without four-phonon scattering and with one isotope of each element, but is held at 0.64 W/(m K).", "By the fitted force constants, the lowest optical mode at Γ is 37 cm⁻¹, moving the atoms mostly perpendicular to c, with 81% of its kinetic energy on Pb (81% on Pb2) and 14% on O; and the lowest mode of the waves that double the cell, at M, is 27 cm⁻¹, moving the atoms mostly perpendicular to c, with 68% of its kinetic energy on Pb (51% on Pb1 and 16% on Pb2) and 26% on O (13% on O2). Under 40 cm⁻¹ the fit can be off by tens of cm⁻¹, and can hide a weak instability. A mode can be low because its atoms are heavy, so these shares needn't show which atom is held most loosely.", "At 600 K its phonons are strongly damped. Heat then also shifts their frequencies, which is left out, and can change the value by a third or more.", "A separate calculation of its harmonic spectrum, by frozen waves, found no imaginary mode at its own wavevectors.", "The remaining notes are on the crystal's structure and ground state.", "The magnetic order is undecided, since the lowest states are too close to rank with confidence. The spins lie 9.8 Å or more apart and hardly couple, so they would be paramagnetic at all but the lowest temperatures.", "The ground state's band edges weren't searched for again with spin–orbit coupling, so its gap with that may be too wide."]}, "run_times": {"this_property": ["Drawing of randomly displaced supercells: 7 s on 4 vCPUs (AMD EPYC).", "r²SCAN+U single point, 52 runs (spin-polarised): from 23 s (228 atoms, 1 k-point) to 6.7 min (285 atoms, 4 k-points) on 16 vCPUs, summing to 1.8 h.", "PBEsol+U single point, 2 runs (57 atoms, spin-polarised): 20 s (3×3×3 k-mesh) and 80 s (4×4×4 k-mesh) on 16 vCPUs (Intel Xeon).", "PBEsol+U relaxation (57 atoms, 3×3×3 k-mesh, spin-polarised, 7 steps): 80 s on 16 vCPUs (Intel Xeon).", "PBEsol+U single point with band energies, 2 runs (57 atoms, 4×4×4 k-mesh, spin-polarised): 1.9 min (bands at 37 k-points) and 4.8 min (bands at 46 k-points) on 16 vCPUs (Intel Xeon).", "PBEsol+U DFPT permittivity and Born charges with their ground state (57 atoms, 3×3×3 k-mesh, further k-points of its own for the field's response, spin-polarised): 7.3 min on 16 vCPUs (Intel Xeon).", "phono3py and FourPhonon, phonon Boltzmann transport with three-phonon scattering and randomly sampled four-phonon processes, after a fit of force constants to given forces (57 atoms, 125 three-phonon q-points): 18 min on 16 vCPUs (AMD EPYC).", "Together these used 37 vCPU-hours."]}}